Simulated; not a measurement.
{"formula": "Cs2HgGeCl6", "space_group": "Fm-3m", "property": "orbital make-up of the electronic states", "method": {"name": "r²SCAN+rVV10, with Löwdin's projections of the states", "program": "our DFT code", "known_error": "In our tests on 61 crystals, our DFT code and VASP agreed within 0.05 eV on a centre and 1 point on a share nine times in ten, but another choice of orbitals often changes a share by 10 to 60% of itself, and typically moves a centre by 0.1 eV, or by 0.3 for an early metal's d and 0.7 for a metal's p."}, "notes": ["Our DFT code projects the states on free atoms' orbitals, made orthogonal by Löwdin's method, and our own script averages over energy, so counts and shares are approximate.", "A shell's centre is the mean energy of the middle 80% of its filled states, over all its element's atoms, and its marks are the means around their 10% and 90% points. Its count includes its share of the bonds, so a formally empty shell has one too.", "Energies are from the valence-band top, and states are counted down to −17 eV. A shell may have gaps between its marks, so its centre is a mean and needn't be a level. Weight in a distant band can pull a mark far out, and the centre too.", "The shares of the highest filled and the lowest empty state are means over any states that are degenerate with them. Those within 0.3 eV can differ, since a flatter band nearby can outweigh that state.", "The empty d shell of Cs isn't projected on, so the other atoms' shares take in part of that weight.", "These states are calculated without spin–orbit coupling, which would split Cs 5p and Hg 5d."], "caution": "Some of these results are doubtful; see the notes after them.", "values": {"filled_shells": {"Cs 5p": {"electrons_per_atom": 6.0, "centre_eV": -7.63, "lower_mark_eV": -7.7, "upper_mark_eV": -7.4}, "Hg 5d": {"electrons_per_atom": 10.0, "centre_eV": -6.62, "lower_mark_eV": -7.1, "upper_mark_eV": -4.9}, "Ge 4s": {"electrons_per_atom": 1.9, "centre_eV": -6.35, "lower_mark_eV": -10.7, "upper_mark_eV": -0.5}, "Ge 4p": {"electrons_per_atom": 1.6, "centre_eV": null, "lower_mark_eV": null, "upper_mark_eV": -2.8}, "Cl 3p": {"electrons_per_atom": 5.6, "centre_eV": -2.91, "lower_mark_eV": -5.4, "upper_mark_eV": -2.0}}, "shares_within_0.3_eV_of_the_valence_band_top_percent": {"Cl 3p": 64, "Ge 4s": 26, "Hg 5d": 6, "Ge 4p": 1, "the rest": 4}, "shares_within_0.3_eV_of_the_conduction_band_bottom_percent": {"Ge 4p": 29, "Cl 3p": 15, "Ge 4s": 1, "the rest": 55}, "shares_of_the_highest_filled_state_percent": {"Cl 3p": 64, "Ge 4s": 24, "Hg 5d": 7, "the rest": 6}, "shares_of_the_lowest_empty_state_percent": {"Ge 4p": 32, "Cl 3p": 11, "the rest": 57}}, "structure": {"cell": {"a": 10.511}, "sites": [["Cs", "8c", 0.25, 0.25, 0.25], ["Hg", "4a", 0, 0, 0], ["Ge", "4b", 0.5, 0.5, 0.5], ["Cl", "24e", 0.2531, 0, 0]], "relaxed_in": "r²SCAN+rVV10", "starting_structure": "a calculated one from the Alexandria database"}, "ground_state": {"method": "r²SCAN+rVV10", "program": "our DFT code", "energy_above_hull_meV_per_atom": 29, "magnetic_order": "none"}, "notes_on_the_results": {"notes": ["Part of Ge 4p lies far down, among the s bands, which pull its lower mark down to −15.4 eV, and can pull its centre too, which comes out at −6.36 eV, so neither is given as a value.", "The highest energy at which Cs 5p holds most of the states is −7.51 eV, and the next band begins 0.45 eV above that.", "The rest of the states lies in shells that aren't named, such as most elements' outer s, or in no orbital, as between the atoms. At the conduction-band bottom it is so large that the named shells are a poor description. Most metals' empty p shells aren't projected on, so their neighbours' counts and shares take in part of that weight.", "The remaining notes are on the crystal's structure and ground state.", "At its size, the gap in r²SCAN+rVV10 is typically 20 to 40% too narrow, by our tests, and can be under half the real one."]}, "run_times": {"this_property": ["Our DFT code, r²SCAN+rVV10 single point with density of states (10 atoms, 4×4×4 k-mesh, 9×9×9 k-mesh for the density of states): 5 s on 16 vCPUs (AMD EPYC)."]}}